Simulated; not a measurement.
{"formula": "C6H9N2O5P", "space_group": "Cc", "property": "spin–orbit splittings at the band edges", "method": {"name": "r²SCAN with spin–orbit coupling", "program": "dft", "known_error": "In our tests on 11 semiconductors with no atom heavier than tellurium, r²SCAN's split-off energies were typically 5% under the measured ones (in Carrier and Wei, arXiv:cond-mat/0403409), while its gaps are usually too narrow, and its spin splittings have had only one test against measurement (Sakano et al., arXiv:1205.3005)."}, "notes": ["The bands, and so the gap, were made self-consistent with spin–orbit coupling, with no atom moved.", "Coordinates of k are in the reciprocal axes of the conventional cell.", "The remaining notes are on the crystal's structure and ground state.", "In a crystal of molecules, the gap in r²SCAN+rVV10 was typically 35 to 45% narrower than by G₀W₀ in our tests."], "values": {"r²SCAN_gap_without_the_coupling_eV": 3.36, "r²SCAN_gap_with_the_coupling_eV": 3.36, "valence_top_at": "near k = (0.5, 0.17, −0.5)", "conduction_bottom_at": "zone-boundary point k = (0, 1, 0)", "valence_spin_splitting_meV": 0, "valence_spin_splitting_coefficient_α_eV_Å": "under 0.05", "conduction_spin_splitting_meV": 0, "conduction_spin_splitting_coefficient_α_eV_Å": "under 0.05"}, "structure": {"cell": {"a": 4.767, "b": 23.509, "c": 8.057, "beta": 106.55}, "sites": [["C", "4a", 0, 0.0953, 0], ["C", "4a", 0.0626, 0.179, 0.7739], ["C", "4a", 0.1705, 0.125, 0.7673], ["C", "4a", 0.2969, 0.2505, 0.408], ["C", "4a", 0.384, 0.3514, 0.5107], ["C", "4a", 0.4204, 0.3088, 0.3986], ["H", "4a", 0.0851, 0.2104, 0.6806], ["H", "4a", 0.1017, 0.4809, 0.1665], ["H", "4a", 0.1714, 0.2867, 0.8851], ["H", "4a", 0.2762, 0.1114, 0.6714], ["H", "4a", 0.2308, 0.0457, 0.8645], ["H", "4a", 0.2693, 0.3436, 0.6067], ["H", "4a", 0.3893, 0.1662, 0.3952], ["H", "4a", 0.4608, 0.4151, 0.8721], ["H", "4a", 0.4835, 0.4401, 0.5826], ["P", "4a", 0.0277, 0.4472, 0.9038], ["O", "4a", 0.0523, 0.2458, 0.4315], ["O", "4a", 0.2199, 0.4668, 0.0882], ["O", "4a", 0.2378, 0.411, 0.8285], ["O", "4a", 0.2833, 0.0916, 0.4198], ["O", "4a", 0.4195, 0.0012, 0.2895], ["N", "4a", 0.1409, 0.0855, 0.8808], ["N", "4a", 0.462, 0.2069, 0.388]], "relaxed_in": "r²SCAN+rVV10", "starting_structure": "a measured one from the Crystallography Open Database"}, "ground_state": {"method": "r²SCAN+rVV10", "program": "dft", "energy_above_hull_meV_per_atom": 149, "magnetic_order": "none"}, "notes_on_the_results": {"notes": ["Without the coupling, neither edge is a threefold level that lies clear of the other bands, so no split-off energy is given.", "Spins at the valence edge: the band's two branches lie within 1 meV of each other. Near the zone-boundary point k = (0.5, 0.5, −0.5) they have no splitting that is linear in k, or one with a coefficient under 0.05 eV Å.", "Spins at the conduction edge: the band's two branches lie within 1 meV of each other. Near the zone-boundary point k = (0, 1, 0) they have no splitting that is linear in k, or one with a coefficient under 0.05 eV Å.", "The remaining notes are on the crystal's structure and ground state.", "Its volume ends 5% smaller than in the measured structure from which it began. The calculation leaves out thermal and zero-point expansion."]}, "run_times": {"this_property": ["r²SCAN single point, 2 runs (46 atoms): 13 s (36 k-points) and 32 s (135 k-points) on 16 vCPUs (Intel Xeon).", "r²SCAN single point with band energies, 2 runs (46 atoms, 36 k-points): 24 s (bands at 35 k-points) and 44 s (bands at 84 k-points) on 16 vCPUs (Intel Xeon).", "r²SCAN+SOC single point with band energies (46 atoms, 36 k-points, with a search for the band edges over many further k-points): 2.1 min on 16 vCPUs (Intel Xeon).", "Together these used 64 vCPU-minutes."]}}